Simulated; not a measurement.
{"formula": "Cu4Zr7S16", "space_group": "R3m", "property": "point defect", "of": {"defect": "Zr on Cu's site", "site": ["Cu", "3a", 0, 0, 0.2866]}, "method": {"name": "DD-RSH-CAM supercell at one k-point, with the atoms held where r²SCAN left them after a search in PBEsol, and corrected for its size", "program": "VASP 6.6.1, with our DFT code for the band gap and the permittivities, and pydefect 0.10.1 for the correction"}, "notes": ["Only the nearest neighbours are listed, so longer bonds may be left out.", "A shallow level's depth isn't the hybrid's own, since the model takes its mass and permittivity from the study in r²SCAN.", "The remaining notes are on the crystal's structure and ground state.", "r²SCAN puts Cu's and Ag's filled d levels too high, so such a compound's gap is typically 0.6 to 1.1 eV too narrow, and can close."], "caution": "Some of these results are doubtful; see the notes after them.", "structure": {"cell": {"a": 7.424, "c": 35.788}, "sites": [["Cu", "3a", 0, 0, 0], ["Cu", "3a", 0, 0, 0.119], ["Cu", "3a", 0, 0, 0.2866], ["Cu", "3a", 0, 0, 0.6202], ["Zr", "3a", 0, 0, 0.8099], ["Zr", "9b", 0.1616, 0.8384, 0.3891], ["Zr", "9b", 0.1676, 0.8324, 0.8931], ["S", "3a", 0, 0, 0.1845], ["S", "3a", 0, 0, 0.4304], ["S", "3a", 0, 0, 0.6838], ["S", "3a", 0, 0, 0.9341], ["S", "9b", 0.1612, 0.8388, 0.7658], ["S", "9b", 0.1678, 0.8322, 0.2642], ["S", "9b", 0.1694, 0.8306, 0.0176], ["S", "9b", 0.1743, 0.8257, 0.5178]], "relaxed_in": "r²SCAN", "starting_structure": "a guess, made by putting other elements into another crystal's structure, and relaxing or resizing it with learned potentials"}, "values": {"host_band_gap_eV": 1.32, "stable_charges": [3, 2, 1, 0], "further_charges_may_be_stable": true, "transition_levels": [{"charges": "+3/+2", "above_valence_band_eV": 1.25, "below_conduction_band_eV": 0.07, "kind": "shallow donor"}, {"charges": "+2/+1", "above_valence_band_eV": 1.29, "below_conduction_band_eV": 0.03, "kind": "shallow donor"}, {"charges": "+1/0", "above_valence_band_eV": 1.32, "below_conduction_band_eV": 0.0, "kind": "shallow donor"}]}, "ground_state": {"method": "r²SCAN", "program": "our DFT code", "energy_above_hull_meV_per_atom": 0, "magnetic_order": "none"}, "notes_on_the_results": {"notes": ["Those differ slightly, which adds to the error of any difference between the runs, and can by itself fail a check.", "Charges from +3 to +1 were calculated, in a supercell of 81 atoms whose images lie 12.7 Å apart. There, at one mean-value k-point, away from Γ, VASP relaxed twelve defect structures with PBEsol, and then, with r²SCAN, the best at each charge that the defect held. A relaxation stops, often at its first step in the second functional, once it is predicted to gain under 4 meV more in the first or 8 meV in the second, and that gain is counted. One that runs out of steps may have up to 50 meV left. The size correction (after Kumagai and Oba) uses a static permittivity of 18 to 30 by axis, from our DFT code's perturbation theory with r²SCAN. That functional gives this crystal a direct gap of only 0.46 eV, so the permittivity is a rough one, from a coarse k-mesh that avoids the points of high symmetry. Of three sites it is on the one that is lowest at a charge of +3, by 2.16 and 2.53 eV in PBEsol. Its other charges were started only there, and on another site its levels may differ. Of the four sites that Cu has, only three were calculated.", "VASP then ran DD-RSH-CAM on two of the defect's structures and on the perfect cell, with the atoms held. Those are the states that were stable in r²SCAN or might become so, with any other spin that lay lowest in PBEsol but that neither of the two could hold, and the hybrid hasn't tested any other charge. The valence-band top is the perfect cell's highest level, moved by r²SCAN's step from its k-point to the true top, and the gap of 1.3 eV is DD-RSH-CAM's by our DFT code. DD-RSH-CAM's share of exact exchange falls from 100% at short range to 10% at long range, which is the inverse of the crystal's electronic permittivity, and is half way between at 0.4 Å. Where a band edge is made of d levels whose shell isn't full, DD-RSH-CAM's gap can be far too wide: by 1 to 3 eV in the monoxides from MnO to NiO (Liu et al., 2020, J. Phys.: Condens. Matter 32, 015502). In our tests it is 0.7 eV too wide in TiO₂, whose shell is empty, and in LiCoO₂, whose cobalt has no moment, it is 6.5 eV where HSE06 gives 4.2. In our tests DD-RSH-CAM gives Cu₂O its measured gap, but makes those of CuCl, CuBr and CuI 0.5 to 0.8 eV too wide.", "As the Fermi level rises through the gap, the defect's charge goes from +3 to +2, then +1, then 0. (+3/+2) is shallow: no deeper state of its electron was found, and a hydrogen-like model with a calculated band mass of 0.37 free-electron masses binds it by roughly 0.07 eV. (+2/+1) is shallow: no deeper state of its electron was found, and a hydrogen-like model with a calculated band mass of 0.37 free-electron masses binds it by roughly 0.031 eV. (+1/0) is shallow: no supercell had that charge, and a hydrogen-like model with a calculated band mass of 0.37 free-electron masses binds it by under 0.01 eV. No negative state was found to be stable in the gap.", "Counting from the valence-band top, the study from r²SCAN's energies, in HSE06's gap of 1.1 eV, has (+3/+2) shallow, about 0.07 eV from the conduction-band bottom by a hydrogen-like model; (+2/+1) shallow, about 0.031 eV from the conduction-band bottom by a hydrogen-like model; (+1/0) shallow, under 0.01 eV from the conduction-band bottom by a hydrogen-like model.", "At a charge of +3, it has 6 S at 2.57 Å, where Cu had 3 S at 2.30 Å, and lies 0.8 Å off the site.", "At a charge of +2, DD-RSH-CAM leaves a force of 1.2 eV/Å, net of any in the perfect cell, on an atom of a localised state that misses being stable by 0.14 eV, so that state might gain up to some tenths of an eV by relaxing.", "Where Zr has a partly filled d or f shell, its levels are less sure, since its structures and spins come from semilocal functionals, and a hybrid too can misplace such a shell. No run was made at a charge of 0, so a deeper state there isn't ruled out. No run was made at a negative charge, since the search stops where PBEsol shows no level of the defect's own for more electrons, so such a state isn't ruled out."], "on_the_method": {"known_error": "This sort of defect wasn't checked systematically, but donors' levels deeper than 0.1 eV were 0.4 eV from measured ones on average, and anion vacancies' 0.2 eV."}}, "run_times": {"this_property": ["Our DFT code, r²SCAN DFPT permittivity and Born charges with their ground state (27 atoms, 108 k-points, further k-points of its own for the field's response): 7.3 min on 16 vCPUs (Intel Xeon).", "Our DFT code, RPA@r²SCAN dielectric matrix at one q-point with its ground state (27 atoms, 4 k-points, 2,375 empty bands, 100 eV screening cutoff): 3.8 min on 16 vCPUs (Intel Xeon).", "Our DFT code, DD-RSH-CAM single point (27 atoms, 32 k-points): 4.7 min on 32 vCPUs (Intel Xeon).", "Our DFT code, r²SCAN single point (27 atoms, 25 k-points): 12 s on 4 vCPUs (AMD EPYC).", "Our DFT code, HSE06 single point (27 atoms, 32 k-points): 97 s on 32 vCPUs (Intel Xeon).", "Our DFT code, r²SCAN single point with band energies (27 atoms, 32 k-points, bands at 4 k-points): 12 s on 4 vCPUs (AMD EPYC).", "Our DFT code, r²SCAN DFPT permittivity and Born charges with their ground state (27 atoms, 25 k-points): 15 min on 16 vCPUs (AMD EPYC).", "Our DFT code, r²SCAN DFPT Γ-point phonons with their ground state (27 atoms, 25 k-points): 4.1 h on 16 vCPUs (Intel Xeon).", "pydefect, finite-size charge corrections, 15 runs: 2 to 3 s each on 4 vCPUs (AMD EPYC), summing to 41 s.", "Its runs, timed or not, include those on the perfect crystal, and the semilocal search for the defect's structures."]}}